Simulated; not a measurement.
{"formula": "K2ScCl5", "space_group": "Pnma", "property": "orbital make-up of the electronic states", "method": {"name": "r²SCAN+rVV10, with Löwdin's projections of the states", "program": "our DFT code", "known_error": "In our tests on 61 crystals, our DFT code and VASP agreed within 0.05 eV on a centre and 1 point on a share nine times in ten, but another choice of orbitals often changes a share by 10 to 60% of itself, and typically moves a centre by 0.1 eV, or by 0.3 for an early metal's d and 0.7 for a metal's p."}, "notes": ["Our DFT code projects the states on free atoms' orbitals, made orthogonal by Löwdin's method, and our own script averages over energy, so counts and shares are approximate.", "A shell's centre is the mean energy of the middle 80% of its filled states, over all its element's atoms, and its marks are the means around their 10% and 90% points. Its count includes its share of the bonds, so a formally empty shell has one too.", "Energies are from the valence-band top, and states are counted down to −17 eV. A shell may have gaps between its marks, so its centre is a mean and needn't be a level. Weight in a distant band can pull a mark far out, and the centre too.", "The shares of the highest filled and the lowest empty state are means over any states that are degenerate with them. Those within 0.3 eV can differ, since a flatter band nearby can outweigh that state.", "The rest of the states lies in shells that aren't named, such as most elements' outer s, or in no orbital, as between the atoms. Most metals' empty p shells aren't projected on, so their neighbours' counts and shares take in part of that weight.", "The d shell of Sc is wide enough to take in part of the neighbours' states, so its weight in the filled states can be too high.", "The remaining notes are on the crystal's structure and ground state.", "The gap of a halide in r²SCAN+rVV10 is typically 25 to 35% too narrow, by our tests."], "structure": {"cell": {"a": 8.888, "b": 6.958, "c": 13.932}, "sites": [["K", "4c", 0.0429, 0.25, 0.2019], ["K", "4c", 0.3173, 0.25, 0.9134], ["Sc", "4c", 0.306, 0.25, 0.5604], ["Cl", "4a", 0, 0, 0], ["Cl", "4c", 0.2207, 0.25, 0.3895], ["Cl", "4c", 0.4554, 0.25, 0.7074], ["Cl", "8d", 0.1436, 0.5069, 0.6088]], "relaxed_in": "r²SCAN+rVV10", "starting_structure": "a calculated one from the Alexandria database"}, "values": {"filled_shells": {"K 3p": {"electrons_per_atom": 6.0, "centre_eV": -11.42, "lower_mark_eV": -11.5, "upper_mark_eV": -11.3}, "Sc 3d": {"electrons_per_atom": 1.5, "centre_eV": null, "lower_mark_eV": null, "upper_mark_eV": -1.0}, "Cl 3p": {"electrons_per_atom": 5.6, "centre_eV": -1.31, "lower_mark_eV": -2.6, "upper_mark_eV": -0.3}}, "shares_within_0.3_eV_of_the_valence_band_top_percent": {"Cl 3p": 99, "the rest": 1}, "shares_within_0.3_eV_of_the_conduction_band_bottom_percent": {"Sc 3d": 87, "Cl 3p": 9, "the rest": 4}, "shares_of_the_highest_filled_state_percent": {"Cl 3p": 99, "the rest": 1}, "shares_of_the_lowest_empty_state_percent": {"Sc 3d": 88, "Cl 3p": 7, "the rest": 5}}, "ground_state": {"method": "r²SCAN+rVV10", "program": "our DFT code", "energy_above_hull_meV_per_atom": 11, "magnetic_order": "none"}, "notes_on_the_results": {"notes": ["Part of Sc 3d lies far down, among the s bands, which pull its lower mark down to −10.8 eV, and can pull its centre too, which comes out at −2.52 eV, so neither is given as a value.", "The highest energy at which K 3p holds most of the states is −11.32 eV, and the next band begins 7.70 eV above that."]}, "run_times": {"this_property": ["Our DFT code, r²SCAN+rVV10 single point with density of states (32 atoms, 36 k-points, 224-point k-mesh for the density of states): 2.5 min on 16 vCPUs (Intel Xeon)."]}}